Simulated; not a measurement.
{"formula": "Ba2Ag3Te4", "space_group": "Cmce", "property": "Bader charges", "method": {"name": "r²SCAN+rVV10, with Bader's analysis of the density", "program": "our DFT code", "known_error": "In our tests on over 100 crystals, our DFT code's and VASP's mean charges of an element differed by 0.01 e in the median, and by about 0.3 e at most, in perchlorates, where our DFT code's match a calculation with all the electrons."}, "notes": ["Sites are numbered by element in the order of the structure's list, and are given only where an element's atoms differ by 0.05 e or more.", "A Bader charge is not an oxidation state: in a salt it's usually smaller, and in an alloy it also counts how the atoms share the space.", "Our own script averages the atoms' charges, and gives any maximum of the density on a bond between two like atoms of a non-metal or metalloid to those atoms.", "Electrons between the atoms, as in an electride, count as an atom's unless the density has a maximum there.", "The values leave out spin–orbit coupling."], "values": {"mean_charges_e": {"Ag": 0.1, "Ba": 1.36, "Te": -0.76}, "charges_of_unlike_sites_e": {"Ag1": 0.16, "Ag2": 0.07, "Te1": -0.67, "Te2": -0.86}, "mean_basin_volumes_Å3": {"Ag": 21.8, "Ba": 26.8, "Te": 35.7}}, "structure": {"cell": {"a": 6.878, "b": 16.783, "c": 9.07}, "sites": [["Ag", "4a", 0, 0, 0], ["Ag", "8e", 0.25, 0.2119, 0.25], ["Ba", "8f", 0, 0.1203, 0.5683], ["Te", "8e", 0.25, 0.0439, 0.25], ["Te", "8f", 0, 0.1901, 0.9233]], "relaxed_in": "r²SCAN+rVV10", "starting_structure": "a calculated one from the Alexandria database"}, "ground_state": {"method": "r²SCAN+rVV10", "program": "our DFT code", "energy_above_hull_meV_per_atom": 25, "magnetic_order": "none"}, "run_times": {"this_property": ["Our DFT code, r²SCAN+rVV10 single point with Bader charges (18 atoms, 162 k-points): 30 s on 16 vCPUs (AMD EPYC)."]}}